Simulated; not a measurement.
{"molecule": "BMe2(OSiMe3)", "what": "How dimethyl(trimethylsiloxy)borane ionises, takes up an electron and breaks into ions, in the gas", "formula": "C5H15BOSi", "ligands": {"Me": "methyl", "OSiMe3": "trimethylsiloxo"}, "about": "Each species is calculated as one molecule in vacuum, in its lowest form found. Molecules are chosen to fill series, and some have never been made.", "series": ["The ions of MMe2(OSiMe3), in the gas", "The ions of B(OSiMe3)X2, in the gas", "The ions of BMe2X, in the gas", "Ions by the loss of Me from MMe2(OSiMe3), in the gas", "Ions by the loss of X from B(OSiMe3)X2, in the gas", "Ions by the loss of Me from BMe2X, in the gas", "Ions by the loss of OSiMe3 from MMe2(OSiMe3), in the gas", "Ions by the loss of OSiMe3 from B(OSiMe3)X2, in the gas", "Ions by the loss of X from BMe2X, in the gas"], "method": {"program": "PySCF 2.15.1, with density fitting. Our own code converges most of its orbitals, by direct minimisation, moves the atoms, and does some of its sums in a faster order.", "structures": "Relaxed in ωB97X-D3(BJ) and def2-TZVP (def2-SVP on C and H past 12 atoms), with core potentials beyond Kr, and with diffuse s and p functions for an anion. Differences of its forces gave the harmonic vibrations. Hirshfeld's charges and spins rest on spherical, spin-restricted Hartree–Fock atoms in their ground configurations, with fractional fillings.", "search": "A neutral's shapes, conformers and spins were searched with the learned potential OrbMol-v2, and then with DFT. Each ion was relaxed in its likely spins, first in def2-SVP, from the neutral's structure, from forms that the potential proposed and, with up to 8 atoms, from stretched and bent ones. It's the lowest form that any start reached, even if its bonds changed. Other isomers weren't searched for, and may lie lower.", "energies": "Differences of single points on those structures, with all electrons and scalar relativity (X2C), in x2c-TZVPPall with diffuse s, p and d functions (on H, x2c-TZVPall with a diffuse s). Each electronic state is the lowest found in ωB97X-D3(BJ), and the other methods start from it. Open shells are unrestricted, and so is a singlet where that was found to lower it. The main method is ωB97M-V, whose VV10 term is added after convergence, and B2GP-PLYP is a double hybrid. Each species has the spin that is lowest in ωB97M-V, unless all three other functionals put another lower. PBE0, and r²SCAN more so, tend to spread a hole or an extra electron too widely, which makes such ions too stable. An anion counts only if it holds its electron, in ωB97M-V and at its own structure, since the energy of one that doesn't depends on the basis.", "CCSD(T)": "On BHandHLYP's determinant of the same state, in x2c-QZVPPall with diffuse s to f functions (on H, x2c-TZVPPall with diffuse s and p). The empty orbitals are cut to the natural ones with fillings over about 10⁻⁴, and MP2 adds the rest. The valence is correlated, with the outer core of groups 1 to 12 and the filled d shell of groups 13 and 14. It isn't extrapolated to a complete basis.", "shared_terms": "Every method's value includes the same spin–orbit shift, from two-component X2C with Boettger's screening, in a split-valence basis, with 30% exact and 70% non-collinear Slater exchange, whose spin part is scaled where a transition metal's spin would otherwise change. In tests that scaling itself lowered a state by up to 0.14 eV (2% of an ionisation energy), and which states had it isn't recorded. The shift can also miss much of a degenerate level's lowering, which matters most in small radicals of heavy metals. Adiabatic values and thresholds are for 0 K, with the same unscaled zero-point energies. Vertical ones have none. An affinity is positive where the anion lies below the neutral.", "neutrals_whose_search_was_refined_in_PBE0-D3(BJ)_in_dft": ["BMe2(OSiMe3)", "CH3", "BMe2", "OSiMe3"]}, "checks_against_measurements": ["On 58 measured vertical ionisation energies of main-group molecules (all closed-shell, and mostly halides, hydrides and organics), ωB97M-V is off by a mean of 0.14 eV (1.3%), which passes the limit of 3% that was set beforehand, as do its trends. It had no case like this one, so this counts as unchecked.", "On 34 measured adiabatic ionisation energies of main-group molecules (mostly small hydrides, halides and alkyls, and none of Ga, In, Sn or Zn), ωB97M-V is off by a mean of 0.16 eV (1.6%), which passes the limit of 3% that was set beforehand, as do its trends. It had no case like this one, so this counts as unchecked.", "On 16 measured thresholds of dissociative ionisation (of halomethanes, three hydrides and three carbonyls), ωB97M-V is off by a mean of 0.25 eV (2.1%), which passes the limit of 3% that was set beforehand, as do its trends. It had no case like this one, so this counts as unchecked.", "Vertical affinities and the other thresholds have no check of their own."], "check_of_the_search": "120 of these molecules, of up to 25 atoms, were drawn at random and calculated again from other starts, with twice the search. Of 63 main-group ones, 59 kept their ionisation energies and adiabatic affinity within 0.05 eV (about 0.5% of an ionisation energy), and in 1 a value changed by over 0.2 eV or only one search found the ion. Of 57 with a transition metal, 54 kept their ionisation energies and adiabatic affinity within 0.05 eV (about 0.5% of an ionisation energy), and in none a value changed by over 0.2 eV or only one search found the ion.", "check_in_a_second_code": "Psi4 1.11 repeated ωB97M-V's single points for 56 small molecules drawn at random, from its own first guess and with no search for the electronic state. Of 99 adiabatic ionisation energies and affinities, 88 agree within 0.02 eV (about 0.2% of an ionisation energy, or 1% of an affinity), and 9 differ by over 0.1 eV. In 8 of those Psi4's total energies are the higher, as they would be if it stopped in a higher state. The median difference is 0.3 meV. ", "ionisation": {"vertical_ionisation_energy": {"eV": {"ωB97M-V": 9.79, "PBE0-D3(BJ)": 9.37, "r²SCAN-D4": 9.06, "B2GP-PLYP-D3(BJ)": 9.77, "CCSD(T)": 9.97}, "agreement": "They agree on its sign, and span 0.91 eV (9% of ωB97M-V's).", "of_which_eV": {"spin–orbit": 0.0}}, "adiabatic_ionisation_energy": {"eV": {"ωB97M-V": 9.04, "PBE0-D3(BJ)": 8.81, "r²SCAN-D4": 8.64, "B2GP-PLYP-D3(BJ)": 9.01, "CCSD(T)": 9.19}, "agreement": "They agree on its sign, and span 0.55 eV (6% of ωB97M-V's).", "of_which_eV": {"zero-point": -0.08, "spin–orbit": 0.0}}, "the_ion's_relaxation_from_the_neutral's_structure_in_ωB97M-V_eV": -0.67, "the_orbital_that_is_emptied_in_ωB97M-V": {"percent_on": {"C 2p": 48, "O 2p": 34, "H 1s": 5, "B 2p": 5, "C 2s": 4}, "rms_radius_Å": 2.1, "without_that_electron_it_is_a": "doublet"}}, "attachment": {"notes": ["At the neutral's structure, BMe2(OSiMe3)⁻ isn't bound in these calculations, so no vertical affinity is given.", "No form of BMe2(OSiMe3)⁻ was found that holds its electron and lies less than 1 eV above BMe2(OSiMe3), in ωB97X-D3(BJ) and without zero-point energy."]}, "breaking": {"a_threshold_is": "The least energy that an electron has to bring, for two parts at rest in their lowest forms. An ion can appear later than that, since no barrier or rate of breaking is calculated, and attachment happens only at the molecule's resonances, which aren't calculated either. A negative threshold means that the step gives out energy. To break a bond into neutrals or an ion pair, an electron usually has to excite the molecule first, which can take several eV more than the energy given. Only the breaks that are listed were calculated, and another, such as one within a ligand or the loss of H2 or HX, may need less.", "breaks": [{"parts": [{"species": "BMe(OSiMe3)", "name": "methyl(trimethylsiloxo)boron", "spins": {"BMe(OSiMe3)": "doublet", "BMe(OSiMe3)⁺": "singlet", "BMe(OSiMe3)⁻": "singlet"}, "in_ωB97M-V_eV": {"adiabatic ionisation energy": 4.92, "adiabatic electron affinity, to BMe(OSiMe3)⁻ (rearranged)": 1.24}, "notes": ["BMe(OSiMe3)⁻ has 1 stretched or broken Si–O bond (2.85 Å) and 1 new B–Si contact at a bonding distance (2.08 Å).", "In the search's def2-SVP, the lowest form with the neutral's bonds is a triplet 2.9 eV higher, which may not be a minimum."]}, {"species": "CH3", "name": "methyl radical", "spins": {"CH3": "doublet", "CH3⁺": "singlet", "CH3⁻": "singlet"}, "in_ωB97M-V_eV": {"adiabatic ionisation energy": 9.74, "adiabatic electron affinity": 0.05}}], "thresholds": [{"bond dissociation energy at 0 K": "BMe2(OSiMe3) → BMe(OSiMe3) + CH3", "eV": {"ωB97M-V": 4.39, "PBE0-D3(BJ)": 4.19, "r²SCAN-D4": 3.98, "B2GP-PLYP-D3(BJ)": 4.22, "CCSD(T)": 4.3}, "agreement": "They agree on its sign, and span 0.41 eV (9% of ωB97M-V's).", "of_which_eV": {"zero-point": -0.25, "spin–orbit": 0.0}}, {"dissociative ionisation": "e⁻ + BMe2(OSiMe3) → BMe(OSiMe3)⁺ + CH3 + 2 e⁻", "eV": {"ωB97M-V": 9.31, "PBE0-D3(BJ)": 9.3, "r²SCAN-D4": 9.17, "B2GP-PLYP-D3(BJ)": 9.23, "CCSD(T)": 9.4}, "agreement": "They agree on its sign, and span 0.23 eV (2% of ωB97M-V's).", "of_which_eV": {"zero-point": -0.21, "spin–orbit": 0.0}, "dissociation_energy_of_BMe2(OSiMe3)⁺_into_these_in_ωB97M-V_eV": 0.27}, {"dissociative ionisation": "e⁻ + BMe2(OSiMe3) → BMe(OSiMe3) + CH3⁺ + 2 e⁻", "eV": {"ωB97M-V": 14.12, "PBE0-D3(BJ)": 14.18, "r²SCAN-D4": 14.13, "B2GP-PLYP-D3(BJ)": 14.0, "CCSD(T)": 14.11}, "agreement": "They agree on its sign, and span 0.18 eV (1% of ωB97M-V's).", "of_which_eV": {"zero-point": -0.21, "spin–orbit": 0.0}, "dissociation_energy_of_BMe2(OSiMe3)⁺_into_these_in_ωB97M-V_eV": 5.08}, {"dissociative attachment": "e⁻ + BMe2(OSiMe3) → BMe(OSiMe3)⁻ (rearranged) + CH3", "eV": {"ωB97M-V": 3.15, "PBE0-D3(BJ)": 3.01, "r²SCAN-D4": 2.88, "B2GP-PLYP-D3(BJ)": 3.06, "CCSD(T)": 3.02}, "agreement": "They agree on its sign, and span 0.27 eV (9% of ωB97M-V's).", "of_which_eV": {"zero-point": -0.3, "spin–orbit": 0.0}}, {"dissociative attachment": "e⁻ + BMe2(OSiMe3) → BMe(OSiMe3) + CH3⁻", "eV": {"ωB97M-V": 4.34, "PBE0-D3(BJ)": 4.27, "r²SCAN-D4": 4.11, "B2GP-PLYP-D3(BJ)": 4.27, "CCSD(T)": 4.25}, "agreement": "They agree on its sign, and span 0.23 eV (5% of ωB97M-V's).", "of_which_eV": {"zero-point": -0.28, "spin–orbit": 0.0}}, {"ion pair": "e⁻ + BMe2(OSiMe3) → BMe(OSiMe3)⁺ + CH3⁻ + e⁻", "eV": {"ωB97M-V": 9.26, "PBE0-D3(BJ)": 9.38, "r²SCAN-D4": 9.3, "B2GP-PLYP-D3(BJ)": 9.28, "CCSD(T)": 9.35}, "agreement": "They agree on its sign, and span 0.12 eV (1% of ωB97M-V's).", "of_which_eV": {"zero-point": -0.24, "spin–orbit": 0.0}}]}, {"parts": [{"species": "BMe2", "name": "dimethylboron", "spins": {"BMe2": "doublet", "BMe2⁺": "singlet", "BMe2⁻": "singlet"}, "in_ωB97M-V_eV": {"adiabatic ionisation energy": 5.87, "adiabatic electron affinity": 0.06}}, {"species": "OSiMe3", "name": "trimethylsiloxyl radical", "spins": {"OSiMe3": "doublet", "OSiMe3⁺": "singlet", "OSiMe3⁻": "singlet"}, "in_ωB97M-V_eV": {"adiabatic ionisation energy, to OSiMe3⁺ (rearranged)": 5.95, "adiabatic electron affinity": 2.89}, "notes": ["OSiMe3⁺ has 1 stretched or broken Si–C bond (2.78 Å) and 1 new C–O contact at a bonding distance (1.45 Å).", "In the search's def2-SVP, the lowest form with the neutral's bonds is a triplet 3.8 eV higher, which may not be a minimum."]}], "thresholds": [{"bond dissociation energy at 0 K": "BMe2(OSiMe3) → BMe2 + OSiMe3", "eV": {"ωB97M-V": 6.47, "PBE0-D3(BJ)": 6.2, "r²SCAN-D4": 6.07, "B2GP-PLYP-D3(BJ)": 6.44, "CCSD(T)": 6.51}, "agreement": "They agree on its sign, and span 0.44 eV (7% of ωB97M-V's).", "of_which_eV": {"zero-point": -0.19, "spin–orbit": 0.0}}, {"dissociative ionisation": "e⁻ + BMe2(OSiMe3) → BMe2⁺ + OSiMe3 + 2 e⁻", "eV": {"ωB97M-V": 12.33, "PBE0-D3(BJ)": 12.28, "r²SCAN-D4": 12.18, "B2GP-PLYP-D3(BJ)": 12.44, "CCSD(T)": 12.57}, "agreement": "They agree on its sign, and span 0.39 eV (3% of ωB97M-V's).", "of_which_eV": {"zero-point": -0.19, "spin–orbit": 0.0}, "dissociation_energy_of_BMe2(OSiMe3)⁺_into_these_in_ωB97M-V_eV": 3.29}, {"dissociative ionisation": "e⁻ + BMe2(OSiMe3) → BMe2 + OSiMe3⁺ (rearranged) + 2 e⁻", "eV": {"ωB97M-V": 12.42, "PBE0-D3(BJ)": 12.24, "r²SCAN-D4": 12.21, "B2GP-PLYP-D3(BJ)": 12.34, "CCSD(T)": 12.51}, "agreement": "They agree on its sign, and span 0.30 eV (2% of ωB97M-V's).", "of_which_eV": {"zero-point": -0.09, "spin–orbit": 0.0}, "dissociation_energy_of_BMe2(OSiMe3)⁺_into_these_in_ωB97M-V_eV": 3.38}, {"dissociative attachment": "e⁻ + BMe2(OSiMe3) → BMe2⁻ + OSiMe3", "eV": {"ωB97M-V": 6.41, "PBE0-D3(BJ)": 6.32, "r²SCAN-D4": 6.22, "B2GP-PLYP-D3(BJ)": 6.49, "CCSD(T)": 6.34}, "agreement": "They agree on its sign, and span 0.27 eV (4% of ωB97M-V's).", "of_which_eV": {"zero-point": -0.24, "spin–orbit": 0.0}}, {"dissociative attachment": "e⁻ + BMe2(OSiMe3) → BMe2 + OSiMe3⁻", "eV": {"ωB97M-V": 3.57, "PBE0-D3(BJ)": 3.47, "r²SCAN-D4": 3.3, "B2GP-PLYP-D3(BJ)": 3.48, "CCSD(T)": 3.46}, "agreement": "They agree on its sign, and span 0.27 eV (8% of ωB97M-V's).", "of_which_eV": {"zero-point": -0.21, "spin–orbit": 0.0}}, {"ion pair": "e⁻ + BMe2(OSiMe3) → BMe2⁺ + OSiMe3⁻ + e⁻", "eV": {"ωB97M-V": 9.44, "PBE0-D3(BJ)": 9.54, "r²SCAN-D4": 9.41, "B2GP-PLYP-D3(BJ)": 9.47, "CCSD(T)": 9.52}, "agreement": "They agree on its sign, and span 0.13 eV (1% of ωB97M-V's).", "of_which_eV": {"zero-point": -0.21, "spin–orbit": 0.0}}]}], "notes": ["In ωB97M-V the lowest dissociative ionisation here is e⁻ + BMe2(OSiMe3) → BMe(OSiMe3)⁺ + CH3 + 2 e⁻, at 9.31 eV. It's the lowest in the other methods too.", "In ωB97M-V the lowest dissociative attachment here is e⁻ + BMe2(OSiMe3) → BMe(OSiMe3)⁻ (rearranged) + CH3, at 3.15 eV. It's the lowest in the other methods too.", "Of the thresholds given, the lowest whose ion keeps its own bonds is e⁻ + BMe2(OSiMe3) → BMe2 + OSiMe3⁻, at 3.57 eV."]}, "structures": [{"species": "BMe2(OSiMe3)", "spin": "singlet", "in_ωB97X-D3(BJ)": {"parts": [{"part": "B", "count": 1, "Hirshfeld_charge_e": 0.24}, {"part": "Me", "count": 2, "distances_Å": {"B–C": 1.587}, "Hirshfeld_charge_e": -0.07}, {"part": "OSiMe3", "count": 1, "distances_Å": {"B–O": 1.364}, "Hirshfeld_charge_e": -0.1}], "angles_degrees": {"C–B–C": [121], "C–B–O": [118, 121]}, "zero_point_energy_eV": 5.292, "atoms_Å": "B 0.000 0.000 0.000; C -0.989 -1.129 -0.515; H -0.918 -2.051 0.083; H -0.868 -1.389 -1.578; H -2.024 -0.760 -0.392; C 0.433 0.057 1.518; H 0.876 1.022 1.807; H 1.194 -0.725 1.695; H -0.402 -0.178 2.199; C 1.222 2.934 -2.708; Si 0.365 1.298 -2.466; C 1.220 -0.031 -3.459; C -1.433 1.439 -2.951; O 0.495 0.950 -0.844; H 2.278 2.873 -2.400; H 1.192 3.243 -3.765; H 0.740 3.722 -2.108; H 0.737 -1.012 -3.337; H 1.205 0.221 -4.532; H 2.274 -0.130 -3.151; H -1.952 2.178 -2.320; H -1.520 1.772 -3.998; H -1.962 0.479 -2.858"}}, {"species": "BMe2(OSiMe3)⁺", "spin": "doublet", "⟨S²⟩_in_ωB97M-V": 0.76, "starts_relaxed": {"by the learned potential": 26, "by DFT": 3}, "in_ωB97X-D3(BJ)": {"parts": [{"part": "B", "count": 1, "Hirshfeld_charge_e": 0.33, "Hirshfeld_spin": 0.12}, {"part": "Me", "count": 1, "distances_Å": {"B–C": 1.607}, "Hirshfeld_charge_e": 0.17, "Hirshfeld_spin": 0.23}, {"part": "Me", "count": 1, "distances_Å": {"B–C": 1.718}, "Hirshfeld_charge_e": 0.23, "Hirshfeld_spin": 0.4}, {"part": "OSiMe3", "count": 1, "distances_Å": {"B–O": 1.269}, "Hirshfeld_charge_e": 0.27, "Hirshfeld_spin": 0.25}], "angles_degrees": {"C–B–C": [109], "C–B–O": [120, 132]}, "zero_point_energy_eV": 5.209, "atoms_Å": "B 0.000 0.000 0.000; C -0.909 -1.125 0.701; H -0.395 -1.660 1.507; H -1.219 -1.806 -0.106; H -1.781 -0.584 1.106; C 1.138 0.583 1.147; H 1.458 1.555 0.752; H 1.922 -0.189 1.111; H 0.643 0.632 2.124; C 1.515 2.666 -2.136; Si 0.267 1.400 -2.654; C 0.905 0.147 -3.848; C -1.392 2.092 -3.064; O -0.010 0.480 -1.175; H 2.456 2.206 -1.795; H 1.757 3.297 -3.007; H 1.128 3.330 -1.348; H 0.169 -0.651 -4.031; H 1.111 0.637 -4.814; H 1.844 -0.310 -3.501; H -1.770 2.750 -2.266; H -1.318 2.693 -3.985; H -2.131 1.296 -3.245"}}], "run_times": ["ωB97X-D3(BJ) relaxations of a neutral species, with its vibrations, and its single points in four functionals and with spin–orbit coupling, and its ions at that structure, its Hartree–Fock orbitals and its dipole in small fields, in PySCF, 2 runs (19 to 23 atoms): 1,037 to 1,065 s each on 8 vCPUs (AMD EPYC).", "CCSD(T) in a quadruple-zeta basis, in PySCF, 3 runs (23 atoms): 914 to 7,575 s each on 32 vCPUs (AMD EPYC, Intel Xeon).", "search over the ions' shapes, conformers and spins, with the learned potential OrbMol-v2, 5 runs (4 to 23 atoms): 24 to 164 s each on 4 vCPUs (AMD EPYC).", "ωB97X-D3(BJ) relaxations of a cation, with its vibrations, and its single points in four functionals and with spin–orbit coupling, in PySCF, 2 runs (19 to 23 atoms): 470 to 1,697 s each on 8 vCPUs (AMD EPYC).", "ωB97X-D3(BJ) relaxations of an anion, in PySCF (23 atoms): 357 s on 8 vCPUs (AMD EPYC).", "search over shapes, conformers and spins, with the learned potential OrbMol-v2 (19 atoms): 53 s on 4 vCPUs (AMD EPYC).", "CCSD(T) in a quadruple-zeta basis, in PySCF, 5 runs (19 atoms): 354 to 4,740 s each on 16 vCPUs (AMD EPYC, Intel Xeon).", "ωB97X-D3(BJ) relaxations of an anion, with its vibrations, and its single points in four functionals and with spin–orbit coupling, in PySCF (19 atoms): 1,215 s on 8 vCPUs (AMD EPYC).", "ωB97X-D3(BJ) relaxations of a neutral species, with its vibrations, and its single points in four functionals and with spin–orbit coupling, and its ions at that structure, its Hartree–Fock orbitals and its dipole in small fields, in PySCF, 3 runs (4 to 14 atoms): 35 to 1,105 s each on 4 vCPUs (AMD EPYC).", "CCSD(T) in a quadruple-zeta basis, in PySCF, 6 runs (4 to 9 atoms): 9 to 128 s each on 4 vCPUs (AMD EPYC, Intel Xeon).", "ωB97X-D3(BJ) relaxations of a cation, with its vibrations, and its single points in four functionals and with spin–orbit coupling, in PySCF, 3 runs (4 to 14 atoms): 17 to 470 s each on 4 vCPUs (AMD EPYC).", "ωB97X-D3(BJ) relaxations of an anion, with its vibrations, and its single points in four functionals and with spin–orbit coupling, in PySCF, 3 runs (4 to 14 atoms): 29 to 505 s each on 4 vCPUs (AMD EPYC).", "CCSD(T) in a quadruple-zeta basis, in PySCF, 6 runs (14 atoms): 112 to 864 s each on 8 vCPUs (AMD EPYC)."]}